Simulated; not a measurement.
{"formula": "ZnIn2S4", "space_group": "Fd-3m", "property": "point defect", "of": {"defect": "Al on Zn's site"}, "method": {"name": "r²SCAN supercell at one k-point, searched from several starting structures in PBEsol, corrected for its size, and set against HSE06's band edges", "program": "VASP 6.6.1, with our DFT code for the band edges and the permittivity, and pydefect 0.10.1 for the correction"}, "notes": ["Charges from +1 to −1 were calculated, in a supercell of 56 atoms whose images lie 10.6 Å apart. There, at one mean-value k-point, away from Γ, VASP relaxed twelve defect structures with PBEsol, and then, with r²SCAN, the best at each charge that the defect held. A relaxation stops, often at its first step in the second functional, once it is predicted to gain under 4 meV more in the first or 8 meV in the second, and that gain is counted. One that runs out of steps may have up to 50 meV left. The size correction (after Kumagai and Oba) uses a static permittivity of 13.0.", "Only the nearest neighbours are listed, so longer bonds may be left out.", "The remaining notes are on the crystal's structure and ground state.", "The gap in r²SCAN is typically 20 to 30% too narrow, by our tests."], "caution": "Some of these results are doubtful; see the notes after them.", "values": {"host_band_gap_eV": 2.36, "stable_charges": [1, 0], "transition_levels": [{"charges": "+1/0", "above_valence_band_eV": 2.35, "below_conduction_band_eV": 0.01, "kind": "shallow donor"}], "formation_energy_with_fermi_level_at_valence_band_top_eV": {"+1": -1.6, "0": 0.75}, "formation_energy_with_fermi_level_in_mid_gap_eV": -0.42, "growth_for_these_energies": {"favours_the_defect": "most", "chemical_potentials_from_elements_at_0_K_eV": {"Al": -1.69, "Zn": -0.94}, "in_equilibrium_with": ["solid In₂S₃ from the Materials Project", "solid ZnS from the Materials Project", "solid InS from the Materials Project", "solid ZnAl₂S₄ from the Materials Project"]}}, "structure": {"origin_choice": 2, "cell": {"a": 10.641}, "sites": [["Zn", "8a", 0.125, 0.125, 0.125], ["In", "16d", 0.5, 0.5, 0.5], ["S", "32e", 0.254, 0.254, 0.254]], "relaxed_in": "r²SCAN", "starting_structure": "a calculated one from the Materials Project"}, "ground_state": {"method": "r²SCAN", "program": "our DFT code", "energy_above_hull_meV_per_atom": 0, "magnetic_order": "none"}, "notes_on_the_results": {"notes": ["Aligned by the mean electrostatic potential, HSE06's valence-band top lies 0.37 eV below r²SCAN's, and its conduction-band bottom 0.12 eV above r²SCAN's, whose gap is 1.87 eV with the supercell's settings. Unless it is said below, a deep level stays put while those edges move, so its depth changes by that edge's shift.", "The level (+1/0) is shallow: no deeper state of its electron was found by a search that began in PBEsol, and a hydrogen-like model with a calculated band mass of 0.16 free-electron masses binds it by roughly 0.013 eV.", "At a charge of +1, it has 4 S at 2.31 Å, where Zn had 4 S at 2.38 Å.", "At a charge of −1 the extra electrons spread widely from each of the search's usual starting structures that settled in PBEsol, whose conduction band lies too low. So four distorted starting structures were relaxed again at a k-point where that band lies 0.67 eV higher. The lowest structure that kept those electrons localised was relaxed in r²SCAN at the usual k-point, and kept them there too.", "With the Fermi level at the valence-band top, the formation energy is 4.15 eV at a charge of −1. By these runs that charge is never stable, and in a larger cell the defect may not keep it.", "With the Fermi level less than 1.60 eV above the valence-band top its energy is below zero, so it would form until it had pushed the Fermi level back."], "on_the_method": {"known_error": "Twenty donors' levels were 0.15 eV from measured ones on average, but the seven deeper than 0.1 eV were 0.4 off and the worst 1.4; formation energies were 0.5 eV off for Schottky and Frenkel pairs, nearly all in halides, and a like calculation of neutral oxygen vacancies was 0.8 eV off."}}, "run_times": {"this_property": ["Our DFT code, r²SCAN single point (14 atoms, 3×3×3 k-mesh): 7 s on 4 vCPUs (Intel Xeon).", "Our DFT code, HSE06 single point with band energies (14 atoms, 3×3×3 k-mesh, bands at 1 k-point): 37 s on 16 vCPUs (Intel Xeon).", "Our DFT code, r²SCAN single point with band energies (14 atoms, 4×4×4 k-mesh, bands at 4 k-points): 8 s on 4 vCPUs (Intel Xeon).", "Our DFT code, r²SCAN DFPT Γ-point phonons, permittivity and Born charges with their ground state (14 atoms, 4×4×4 k-mesh, further k-points of its own for the field's response): 37 s on 16 vCPUs (AMD EPYC).", "pydefect, finite-size charge corrections, 12 runs: 2 to 4 s each on 4 vCPUs, summing to 31 s.", "Its runs, timed or not, include those on the perfect crystal, and any on an element, but not those behind its hull of competing phases."]}}